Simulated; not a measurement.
{"fragment": "CH3OH", "formula": "CH4O", "covered_by": "CO*, 8 in the cell, or 7.1 a nm²", "face": "Mo(110)", "about": "Part of a network of reactions for the thermal atomic layer deposition of Mo on itself. The slab was cut from the crystal at rev-vdW-DF2's lattice (a = 3.149 Å), and is 6.7 Å thick, with its lowest 50% of atoms held. In rev-vdW-DF2's tests of this slab with Cl, CO and an adatom, a finer k-mesh than the energies' moved an energy of adsorption by up to 0.03 eV (1.5%), a wider cell (where the site was the same) by 0.02 eV (0.8%), and more held layers by 0.02 eV (0.9%), where the percentages are of those energies' mean size. ", "method": "Plane-wave PAW DFT in our DFT code. rev-vdW-DF2 made the structures and vibrations, from starts that learned potentials proposed, and r²SCAN+rVV10, optB88-vdW and RPBE are single points on those structures. optB88-vdW is close kin to rev-vdW-DF2, so their agreement shows little. RPBE has no dispersion, so it binds large fragments too weakly, to the slab and to each other. A star marks what is adsorbed. Energies are electronic, with no zero-point energy unless they say so. PET-MAD ran with D3 dispersion. The slab is Mo64, with its lowest 32 atoms held, in a cell of 1.12 nm² by 25 Å, with a dipole correction. Its k-mesh is 2×2 shifted for structures and 3×3 for energies, which are extrapolated from a Gaussian smearing of 0.2 eV. Each energy had a search for lower electronic states. rev-vdW-DF2's also tested for a magnet, and the other methods have spin only where it found one. In a bond or a structure the slab's atoms are marked (s) and the layer's (l), and z is from the slab's highest atom under the layer alone. Atoms count as bonded within 1.22 times the sum of their covalent radii plus 0.1 Å, and hollows of different stacking aren't told apart. Wavenumbers are with the slab held still, so by the reduced mass the stretch of a bond to one of its atoms is too low, by up to about half where that atom is much the lighter. The layer is held still too, so the stretch of a heavy atom's bond to one of its light atoms can be several times too low. The layer's copies are spectators, and whatever the equation names is added to them. Every structure has that same count, which stay whole on the slab but are arranged anew, and its energy is taken against the layer alone, as its own search arranged it, which needn't be the lowest way. What is added can squeeze the spectators into the rest of a small cell, which can cost more than on a wide face at this coverage. Only a metal atom that is added, bare or in a complex, may bond to spectators, and not if one of its ligands is their like. Any other bond to one counts as another species, and so as another step. Whether such a layer would form, or last at a process's temperature, isn't tested here.", "the_layer_alone_in_rev-vdW-DF2": {"copies_by_their_bonds": {"C to 3 Mo": 8}}, "known_errors": ["Against 9 binding energies of H, O and small molecules on Ru, Rh and Ir, derived from measurements, the mean absolute error was 0.33 eV (29% of the mean size) in rev-vdW-DF2, 0.49 (43%) in r²SCAN+rVV10, 0.33 (29%) in optB88-vdW and 0.29 (25%) in RPBE. In rev-vdW-DF2, all of them were too strong. RPBE's error is mostly that of NH₃ and two alkanes, which it binds too weakly or not at all. In rev-vdW-DF2, 7 differences between them of over 0.2 eV (0.61 on average) were 25% off, and 100% had the right sign. So rev-vdW-DF2 missed our pass mark (0.2 eV and 25%, with differences under 50% off and 85% right in sign). Trends between faces are barely tested. No measured case had a halogen, a precursor or a large ligand, or was on Mo or a compound.", "That check is of clean faces. Among spectators only two values were checked, water's binding among O on Ru and CO's barrier to burning among O on Rh (with 0.44 of a layer, against the measured 0.5), and the mean absolute error was 0.18 eV (20% of the mean size) in rev-vdW-DF2, 0.33 (37%) in r²SCAN+rVV10, 0.18 (21%) in optB88-vdW and 0.27 (30%) in RPBE. These are too few for a pass.", "A lower arrangement may exist. A fragment that is no step's reactant has seldom had such a start.", "Of 161 random states and tops on covered faces, a search twice as long from another seed found one lower by over 0.1 eV for 29 (18%), by 1.12 eV at most, and only a higher one for 25. It found one for 1 of the 2 that had none.", "In 14 random cases with no spin in the narrower cells, VASP's r²SCAN+rVV10 gave the saddles' heights over their two ends within 0.008 eV of this program's on average (1.0% of their mean size), and 0.04 eV at worst."], "search": "The learned potential PET-MAD relaxed 72 starts, and then 32 changes to the lowest. Another learned potential relaxed the lowest again. DFT relaxed 6 of the proposed structures. The given state is from one that was taken from the path of a step.", "reaction": "CH3OH(g) → CH3OH*", "its_energy_eV": {"covered": {"rev-vdW-DF2": -1.17, "r²SCAN+rVV10": -1.27, "optB88-vdW": -1.3, "RPBE": -0.34, "range": "0.96 eV, 94% of their mean size (0.13 eV without RPBE)", "signs": "agree"}, "clean": {"rev-vdW-DF2": -0.84, "r²SCAN+rVV10": -0.96, "optB88-vdW": -0.87, "RPBE": -0.27}}, "rise_from_the_clean_face_eV": {"rev-vdW-DF2": -0.33, "r²SCAN+rVV10": -0.31, "optB88-vdW": -0.43, "RPBE": -0.07, "range": "0.36 eV, 126% of their mean size (0.12 eV without RPBE)", "signs": "agree"}, "in_rev-vdW-DF2": {"bonded": "O to 1 Mo", "bonded_on_the_clean_face": "O to 1 Mo", "bonds_to_the_slab_Å": {"O5–Mo(s)": [2.18]}, "own_bonds_Å": {"C1–H2": 1.1, "C1–H3": 1.09, "C1–H4": 1.1, "C1–O5": 1.45, "O5–H6": 1.0}, "bader_charge_e": 0.07, "bader_charges_e": {"C1": 0.43, "H2": 0.06, "H3": 0.06, "H4": 0.04, "O5": -1.13, "H6": 0.61}, "work_function_eV": {"the_layer_alone": 6.35, "with_it": 5.76}, "wavenumbers_cm-1": "84 130 145 174 209 341 645 963 1119 1126 1398 1418 1430 1440 2942 3031 3066 3108", "to_the_nearest_spectators_Å": ["H6–O(l) 1.72", "H3–O(l) 2.59", "H4–C(l) 2.86"], "structure_Å": "C1 0.00 0.00 3.11; H2 0.23 -0.32 4.13; H3 -1.09 0.03 2.97; H4 0.45 0.99 2.92; O5 0.54 -0.98 2.19; H6 1.34 -1.43 2.59; Mo(s) 0.63 -0.96 0.01; O(l) 2.82 -2.29 2.53; O(l) -2.48 -2.11 2.50; C(l) 3.06 1.09 1.77"}, "run_times": ["a search for a fragment's layers with the learned potential PET-MAD (104 atoms): 2,762 s on 16 vCPUs (AMD EPYC).", "anneals by molecular dynamics, and relaxations with a learned potential, and not DFT (80 atoms): 121 s on one shared H100.", "relaxations with a learned potential, and not DFT, 2 runs (80 to 86 atoms): 1 to 2 s each on one shared H100.", "rev-vdW-DF2 relaxation of a slab in our DFT code, 10 runs (80 to 86 atoms): 62 to 562 s each on 16 vCPUs (AMD EPYC, Intel Xeon).", "rev-vdW-DF2 single point on a slab in our DFT code, with a search for lower electronic states, 4 runs (80 to 86 atoms): 94 to 1,265 s each on 16 vCPUs (AMD EPYC, Intel Xeon).", "a search for a fragment's poses with the learned potential PET-MAD (70 atoms): 112 s on 16 vCPUs (AMD EPYC).", "a search for a fragment's poses among spectators with the learned potential PET-MAD (86 atoms): 333 s on 16 vCPUs (AMD EPYC).", "r²SCAN+rVV10 single point on a slab in our DFT code, with a search for lower electronic states, 2 runs (80 to 86 atoms): 185 to 573 s each on 16 vCPUs (AMD EPYC, Intel Xeon).", "optB88-vdW single point on a slab in our DFT code, with a search for lower electronic states, 2 runs (80 to 86 atoms): 54 to 283 s each on 16 vCPUs (AMD EPYC, Intel Xeon).", "RPBE single point on a slab in our DFT code, with a search for lower electronic states, 2 runs (80 to 86 atoms): 57 to 72 s each on 16 vCPUs (AMD EPYC, Intel Xeon).", "rev-vdW-DF2 force constants of an adsorbate by finite differences in our DFT code (86 atoms): 573 s on 16 vCPUs (AMD EPYC)."]}